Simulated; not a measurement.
{"formula": "RbCuCl2", "space_group": "R-3m", "property": "electric field gradients and quadrupole couplings", "method": {"name": "r²SCAN+rVV10", "program": "dft", "known_error": "In our tests on 74 crystals, 83 quadrupole couplings of various elements lay typically 10% from the measured ones, and within 25% four times in five, though small ones can be far off."}, "notes": ["The gradients are for atoms at rest. Vzz is the tensor's principal value of largest size. A coupling is the size of eQVzz/h, for the isotope's tabulated quadrupole moment Q (Stone, IAEA, INDC(NDS)-0833, 2021).", "The remaining notes are on the crystal's structure and ground state.", "r²SCAN binds monovalent Cu in halides too weakly against divalent Cu and the metal, by 0.3 to 0.5 eV for each Cu atom in our tests against measurement. So it makes the real CuCl, CuBr and CuI unstable, and halides with less Cu too stable.", "r²SCAN+rVV10 puts Cu's and Ag's filled d levels too high, so such a compound's gap is typically 1 to 2 eV too narrow, and can close."], "values": {"sites": {"Rb": {"Vzz_1e21_V_per_m2": 2.29, "asymmetry": 0.0, "isotope": "87Rb", "quadrupole_coupling_size_MHz": 7.39, "highest_NQR_line_MHz": 3.7}, "Cu": {"Vzz_1e21_V_per_m2": -8.7, "asymmetry": 0.0, "Vzz_axis": "along c (towards a neighbouring Cl)", "isotope": "63Cu", "quadrupole_coupling_size_MHz": 46.3, "highest_NQR_line_MHz": 23.1}, "Cl": {"Vzz_1e21_V_per_m2": 9.96, "asymmetry": 0.0, "isotope": "35Cl", "quadrupole_coupling_size_MHz": 19.7, "highest_NQR_line_MHz": 9.84}}}, "structure": {"cell": {"a": 4.999, "c": 21.493}, "sites": [["Rb", "3a", 0, 0, 0], ["Cu", "3b", 0, 0, 0.5], ["Cl", "6c", 0, 0, 0.4029]], "relaxed_in": "r²SCAN+rVV10", "starting_structure": "a calculated one from the Alexandria database"}, "ground_state": {"method": "r²SCAN+rVV10", "program": "dft", "energy_above_hull_meV_per_atom": 127, "magnetic_order": "none"}, "notes_on_the_results": {"notes": ["By Löwdin's projections, Cu's d orbitals hold 9.79 electrons, and dxy + dx²−y² − (dxz + dyz)/2 − dz² is +0.19, with z along the axis of Vzz. These counts move charge from anions to cations, so they compare only between sites with like neighbours, and to about 0.03 electron. A positive imbalance makes Vzz more positive, but uneven p orbitals, which aren't counted, often outweigh it."]}, "run_times": {"this_property": ["r²SCAN+rVV10 single point with electric field gradients (4 atoms, 256 k-points): 14 s on 4 vCPUs (Intel Xeon).", "r²SCAN+rVV10 single point (4 atoms, 256 k-points): 13 s on 4 vCPUs (Intel Xeon).", "Together these used 1.8 vCPU-minutes."]}}